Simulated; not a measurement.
{"title": "A matched pair for the selective deposition of HfO₂: Hf(NMe₂)₄, with hexyne as the inhibitor, on TiSi₂(001) and on HfO₂", "precursor": "Hf(NMe₂)₄ [tetrakis(dimethylamido)hafnium]", "inhibitor": "hexyne [3-hexyne]", "co-reactant": "H₂O [water]", "series": ["Selective deposition: Hf(NMe₂)₄ [tetrakis(dimethylamido)hafnium], after hexyne [3-hexyne], on two surfaces. The first is each member in turn, and the second is amorphous HfO₂ with 6.7 OH per nm²", "Selective deposition: Hf(NMe₂)₄ [tetrakis(dimethylamido)hafnium], after each inhibitor, on two surfaces. The first is bare C54-TiSi₂(001), and the second is amorphous HfO₂ with 6.7 OH per nm²"], "method": "Plane-wave PAW DFT, on periodic slabs. Learned potentials quenched any glass and proposed the poses and paths, and r²SCAN+rVV10 refined the lowest, so it gives the structures, bond lengths and charges. The other functionals' energies are single points on those structures, with hybrids only where the slab has a gap. A lower pose or path may exist, and only a few sorts of first reaction were searched. On a layer those were up to three sorts at what is left of the surface, and one attack on the inhibitor.", "known_errors": "Such calculations failed our test of whether they predict a measured selectivity. A kinetic rule, which we fixed beforehand, turned their energies into a call of growth on one surface, on the other, or with no selectivity. It was right for 22 of 50 published cases (44%), where always saying “no selectivity” is right for 25. Of the 25 selective cases it got 6 and had 3 backwards, and it called 9 of the other 25 selective. Where all the functionals agreed it was right for 19 of 38. On 24 further cases it got 11, as does that same guess. This tests the slabs, the energies and that rule together, and says nothing of any one energy's accuracy. The simpler comparisons of rates that are given here weren't tested themselves, and neither they nor the methods' agreement should be read as a forecast of whether or where a film grows. Each surface is one small, ideal patch, which is taken to stay as it is. A rate is that of the most reactive site that was found, however scarce, so a face with few such sites can seem as reactive as one with many. Steps, grain boundaries, dirt, later reactions, the precursor's decomposition in the gas and the growth of nuclei are left out, so a ratio of first steps' rates isn't a film's selectivity. This method's transition states missed our check against measurements: r²SCAN+rVV10 put 18 of 19, mostly of small molecules on silicon and metals, lower against the gas than experiments do, and was off by 0.38 eV on average (76% of their mean size, or 3.7 decades in a rate at 250 °C), and rev-vdW-DF2 by 0.30 eV (59%). A second check judged r²SCAN+rVV10's mean errors by pass marks that we fixed beforehand. Its measurements are mostly of small molecules, and its desorptions mostly of weakly bound ones, near 200 K. The 55 free-energy barriers to desorption from metals were 22% off, mostly too high, which passes, but is no better than guessing one value for all (rev-vdW-DF2 was 30% off, mostly too low, and misses). Without Au and Ag r²SCAN+rVV10's error is 32%, which would miss. The 31 on bare oxides and graphite were 18% off, which passes (rev-vdW-DF2 was 29% off, and misses). The 20 prefactors of desorption were 1.5 decades off, mostly too high, which only just passes, but is no better than guessing one value for all. The 16 free-energy barriers to a first reaction on metals were 26% off, mostly too low, which misses (rev-vdW-DF2 was 26% off, mostly too low, and misses). The 14 free-energy barriers to a layer's decomposition on metals were 51% off, mostly too high, which misses, and is no better than guessing one value for all (rev-vdW-DF2 was 50% off, and misses). The worst was four times too high, in a perfect layer that left its fragments no free site, and 3 more layers gave no value. The 10 chances that a precursor reacts at a collision were 4.2 decades off, too high in 8, which misses, and is no better than guessing one value for all (rev-vdW-DF2 was 4.0 decades off, too high in 8, and misses). About half of those references are our estimates from the dose that saturates a face, whereas the calculation is for its best site. The 12 chances that H₂ or CH₄ reacts at a collision with a metal were 1.6 decades off, too high in 12, which passes (rev-vdW-DF2 was 1.0 decades off, too high in 10, and passes). The 43 full layers' densities were 27% off, which misses. On metals the outcome was right for 42 of 43 molecules that react on heating, and 18 of 27 that leave whole, which misses. Another 5 of its slowest cases hadn't ended. No rate was checked for a precursor of Mo, Ru or Hf, on a native oxide, or for any precursor on a layer. The TiSi₂(001) slab isn't in its lowest form. The values here count from the slab as it was prepared, unless they say otherwise. We didn't test whether a state has taken a lower form.", "definitions": "Energies are electronic ones, in eV, with no zero-point term. A binding energy, a top and a reaction energy count from the surface and the molecule apart, and are negative where they lie lower. A reaction's top is its highest saddle, or what stands in for one, and its products may lie higher still. Its barrier is that top above the whole molecule's bound state, as it's given. No barrier was searched between that state and the gas or a path's start, so the desorption barrier is taken as the binding's size. A reaction's values are those of the site where its path was followed, and its product may lie lower at another. A table of the fastest reaction's rates takes each method's own fastest at each temperature. But on a layer each reaction's way in from the gas was followed too, and gives the top where it's the harder step. A layer's loss counts from the intact layer, with any co-reactant apart. It's that of one of the better-held molecules, so a weaker one may go sooner, and the last ones later. A method that has no value for it is given r²SCAN+rVV10's in the fates. Those and the uptakes are a freshly dosed layer's, before any co-reactant. A star marks what is bound to the surface, and ·H a molecule or ligand that has taken up a hydrogen.", "rates": {"about": "Rates are by transition-state theory, from each named method's energies on r²SCAN+rVV10's structures, with a value for each temperature. The spread is the range of the methods' logarithms. rev-vdW-DF2 and optB88-vdW are close kin, so their agreement shows little. Gases are ideal, with their translation, rigid rotation, symmetry number and spin. Calculated vibrations are r²SCAN+rVV10's harmonic ones, of the whole molecule and of the surface's light atoms that it engages. A small imaginary one counts as real, and any under 50 cm⁻¹ is raised to that. Estimated vibrations come from a rule of ours, which turns a gas's rigid motions into soft vibrations and is fitted to calculated ones, so their prefactors are only typical ones. On 919 calculated states, most of them outside that fit, it misses the free energy's thermal part by 12% on average (about 13-fold in a rate at 280 °C), and by far more with bulky ligands, so it's shifted to match a like calculated state where there is one. For a bulky precursor that is bonded or reacting on an insulator's layer, that shift instead comes from fits of ours to how tightly its structure is held, made on about 4,000 calculated states. With each face left out in turn, they miss those states' thermal part by 5% on average (about threefold in a rate at 250 °C). They're less sure in the most crowded states, and at a top that is no saddle. On a conductor's layer the same fits are used, and are less sure, since they were made on insulators. They're corrected there by half of their mean miss on the clean face, for that precursor or else for others. Every site is taken to cover 0.2 nm², to match the calculated one, to ignore its neighbours and to trap each molecule that strikes it while it's empty. Desorption follows from that by detailed balance. “At once” marks a constant over kT/h, about 10¹³ s⁻¹, where this theory fails and no spread is given. A reaction's rate is how fast an unreacted site is converted for good, if that were its only reaction. A product can fall back until its by-product leaves, or until a further step uses it up, which is assumed to take a second. Only the time that a site spends unreacted is counted, so a rate can exceed that step's. A layer's group that leaves as a molecule counts as lost only once it's in the gas. An H atom that splits off an arriving molecule on a metal is assumed not to return. The rate includes the wait for a molecule, so it can't exceed the collisions, and methods that all reach that limit may still differ on the barrier. Tunnelling, other conformers and a weakly bound molecule's free gliding are left out, so the spread isn't the whole error. These are single steps on an ideal face, and not rates of growth.", "celsius": [150, 250, 350], "pressures_Pa": {"precursor": 10, "inhibitor": 100, "co-reactant": 100}}, "surfaces": {"TiSi₂(001)": {"is": "bare C54-TiSi₂(001)", "note": "This four-layer slab takes a slight (2×1) distortion, which is calculated and not a measured one.", "work_function_eV": {"r²SCAN+rVV10": 3.84}}, "HfO₂": {"is": "amorphous HfO₂ with 6.7 OH per nm²", "note": "This is one patch of 1.2 nm² of one glass, whose sites differ from each other and from other patches'.", "slab's_band_edges_from_the_vacuum_eV": {"r²SCAN+rVV10": {"highest_filled": -5.69, "lowest_empty": -1.4}, "HSE06-D3(BJ)": {"highest_filled": -6.39, "lowest_empty": -1.07}}}}, "precursor_on_the_clean_surfaces": {"TiSi₂(001)": {"cell": "1.57 nm², 96 atoms before the gas, 3×3 k-points and 510 eV", "whole_molecule": {"held_by": "2 bonds between its N and the face's Ti and 2 bonds between its Hf and the face's Si", "shortest_distances_Å": {"its N to the face's Ti": 2.12, "its Hf to the face's Si": 2.86}, "its_most_stretched_bond": "Hf–N, by 15%", "bader_charge_of_the_bound_molecule_e": -0.24, "binding_energy_eV": {"r²SCAN+rVV10": -3.48, "rev-vdW-DF2": -3.19, "optB88-vdW": -3.33, "spread": "0.29 eV (8%)"}, "vibrations": "calculated", "desorption": {"log10_rate_constant_per_second": {"r²SCAN+rVV10": [-16.4, -8.7, -3.6], "rev-vdW-DF2": [-13.1, -6.0, -1.3], "optB88-vdW": [-14.8, -7.4, -2.4], "spread": [3.3, 2.7, 2.3]}}}, "fastest_reaction_by_r²SCAN+rVV10_at_250_C": {"equation": "Hf(NMe₂)₄ → C₈H₂₃HfN₄* + H*, by C–H scission", "doubts": ["Some of these results are doubtful; see the notes after them."], "sort": "scission of one of its C–H bonds", "lengths_at_its_top_Å": {"C–H, parting": 1.62}, "bader_charge_of_the_gas's_atoms_at_its_end_e": -1.29, "reaction_energy_eV": {"r²SCAN+rVV10": -2.76, "rev-vdW-DF2": -2.57, "optB88-vdW": -2.61, "spread": "0.19 eV (7%)"}, "vibrations": "calculated", "notes_on_the_results": {"doubts": ["By r²SCAN+rVV10 at 250 °C its H could return within a second, so its rate holds only if that H is carried off.", "Its reaction energy is that of a lower form of the product, to which no way was calculated."]}}, "other_reactions": [{"equation": "Hf(NMe₂)₄ → Hf(NMe₂)₃* + NMe₂*", "doubts": ["Some of these results are doubtful; see the notes after them."], "r²SCAN+rVV10": {"reaction_energy_eV": -3.54}, "notes_on_the_results": {"doubts": ["At 250 °C its product mostly falls back.", "Its reaction energy is that of a lower form of the product, to which no way was calculated."]}}]}, "HfO₂": {"cell": "1.19 nm², 105 atoms before the gas, 1×1 k-points and 540 eV", "doubts": ["Some of these results are doubtful; see the notes after them."], "whole_molecule": {"held_by": "1 bond between its Hf and the face's O, 1 bond between its N and the face's Hf and 1 hydrogen bond between its N and the face's H", "shortest_distances_Å": {"its Hf to the face's O": 2.13, "its N to the face's Hf": 2.33, "its N to the face's H": 1.88}, "its_most_stretched_bond": "Hf–N, by 11%", "bader_charge_of_the_bound_molecule_e": 0.07, "binding_energy_eV": {"r²SCAN+rVV10": -2.19, "rev-vdW-DF2": -1.83, "optB88-vdW": -2.14, "HSE06-D3(BJ)": -2.18, "ωB97M-V": -2.24, "spread": "0.41 eV (19%)"}, "vibrations": "calculated", "desorption": {"log10_rate_constant_per_second": {"r²SCAN+rVV10": [-2.5, 2.2, 5.5], "rev-vdW-DF2": [1.7, 5.7, 8.3], "optB88-vdW": [-1.9, 2.7, 5.9], "HSE06-D3(BJ)": [-2.4, 2.3, 5.5], "ωB97M-V": [-3.2, 1.7, 5.0], "spread": [4.9, 4.0, 3.3]}}}, "fastest_reaction_by_r²SCAN+rVV10_at_250_C": {"equation": "O–H* + Hf(NMe₂)₄ → O–Hf(NMe₂)₃* + HNMe₂", "doubts": ["Some of these results are doubtful; see the notes after them."], "sort": "exchange of its NMe₂ with the face's O–H", "lengths_at_its_top_Å": {"O–H, parting": 1.1, "H–N, forming": 1.5, "Hf–O, forming": 2.56}, "desorption_barrier_of_the_by_product_eV": {"r²SCAN+rVV10": 1.08, "rev-vdW-DF2": 0.94, "optB88-vdW": 1.08, "HSE06-D3(BJ)": 0.92, "ωB97M-V": 1.17, "spread": "0.25 eV (23%)"}, "vibrations": "calculated and estimated", "notes_on_the_results": {"doubts": ["Another proposed path, which might be lower, came to nothing in DFT."]}}, "other_reactions": [{"equation": "Hf(NMe₂)₄ → HfC₈H₂₄N₄(H)*, with what it took from the face in brackets", "no_result": "DFT followed it, but its top, its product or its rate was unsound, so its values are left out. As calculated it wasn't clearly faster than those that are given, though it might be."}, {"equation": "Hf(NMe₂)₄ → Hf(NMe₂)₃* + NMe₂*", "no_result": "DFT followed it, but its top, its product or its rate was unsound, so its values are left out. As calculated it wasn't clearly faster than those that are given, though it might be."}], "notes_on_the_results": {"doubts": ["The face has rearranged under the bound molecule, in that 1 of its Hf–O bonds parted. The binding includes that, and no barrier to it was searched for."]}}}, "inhibitor_on_the_clean_surfaces": {"TiSi₂(001)": {"cell": "1.57 nm², 96 atoms before the gas, 3×3 k-points and 510 eV", "doubts": ["Some of these results are doubtful; see the notes after them."], "whole_molecule": {"held_by": "2 bonds between its C and the face's Si and 4 bonds between its C and the face's Ti", "shortest_distances_Å": {"its C to the face's Si": 1.88, "its C to the face's Ti": 2.17}, "its_most_stretched_bond": "C–C, by 22%", "bader_charge_of_the_bound_molecule_e": -2.09, "binding_energy_eV": {"r²SCAN+rVV10": -3.01, "rev-vdW-DF2": -2.8, "optB88-vdW": -2.72, "spread": "0.29 eV (10%)"}, "vibrations": "calculated", "desorption": {"log10_prefactor_per_second_at_250_C": 20.0, "log10_rate_constant_per_second": {"r²SCAN+rVV10": [-15.8, -8.9, -4.3], "rev-vdW-DF2": [-13.4, -7.0, -2.7], "optB88-vdW": [-12.3, -6.1, -2.0], "spread": [3.5, 2.8, 2.3]}}}, "fastest_reaction_by_r²SCAN+rVV10_at_250_C": {"equation": "hexyne → C₆H₉* + H*, by C–H scission", "doubts": ["Some of these results are doubtful; see the notes after them."], "sort": "scission of one of its C–H bonds", "lengths_at_its_top_Å": {"C–H, parting": 1.76}, "bader_charge_of_the_gas's_atoms_at_its_end_e": -2.68, "reaction_energy_eV": {"r²SCAN+rVV10": -2.68, "rev-vdW-DF2": -2.51, "optB88-vdW": -2.45, "spread": "0.23 eV (9%)"}, "vibrations": "calculated", "log10_prefactor_per_second_at_250_C": 13.0, "notes_on_the_results": {"doubts": ["By r²SCAN+rVV10 at 250 °C its H could return within a second, so its rate holds only if that H is carried off."]}}, "notes_on_the_results": {"doubts": ["The bound molecule has a bond far longer than in the gas (C–C, by 22%), so it's only loosely called whole."]}}, "HfO₂": {"cell": "1.19 nm², 105 atoms before the gas, 1×1 k-points and 540 eV", "whole_molecule": {"held_by": "no bond or hydrogen bond, going by distances", "shortest_distances_Å": {"its C to the face's Hf": 2.91}, "bader_charge_of_the_bound_molecule_e": 0.02, "binding_energy_eV": {"r²SCAN+rVV10": -0.95, "rev-vdW-DF2": -0.77, "optB88-vdW": -1.01, "HSE06-D3(BJ)": -1.05, "ωB97M-V": -1.04, "spread": "0.28 eV (29%)"}, "vibrations": "calculated", "desorption": {"log10_prefactor_per_second_at_250_C": 17.0, "log10_rate_constant_per_second": {"r²SCAN+rVV10": [6.9, 8.8, 10.1], "rev-vdW-DF2": [9.0, 10.6, 11.6], "optB88-vdW": [6.2, 8.3, 9.6], "HSE06-D3(BJ)": [5.7, 7.9, 9.3], "ωB97M-V": [5.9, 8.0, 9.4], "spread": [3.3, 2.7, 2.3]}}}, "fastest_reaction_by_r²SCAN+rVV10_at_250_C": {"equation": "O–H* + hexyne → O–(hexyne·H)*", "doubts": ["Some of these results are doubtful; see the notes after them."], "sort": "addition of the face's O–H across its C≡C bond", "lengths_at_its_top_Å": {"O–H, parting": 0.99, "O–H, forming": 1.73, "O–C, forming": 2.08}, "bader_charge_of_the_gas's_atoms_at_its_end_e": 0.55, "reaction_energy_eV": {"r²SCAN+rVV10": -1.93, "rev-vdW-DF2": -1.78, "optB88-vdW": -1.92, "HSE06-D3(BJ)": -2.05, "ωB97M-V": -1.83, "spread": "0.27 eV (14%)"}, "vibrations": "calculated", "log10_prefactor_per_second_at_250_C": 10.8, "notes_on_the_results": {"doubts": ["Its top is that of an earlier step, on the one way that DFT traced back from its path's start, and another way might be lower."]}}}}, "inhibitor_layers": {"TiSi₂(001)": {"form": "a layer of C₆H₉ and H from hexyne, held by C–Si and C–Ti bonds (hexyne → C₆H₉* + H*)", "molecules_in_the_cell": 4, "molecules_per_nm2": 2.6, "height_Å": 4.3, "bonds_to_the_face": {"C–Ti": {"for_each_molecule": 3.8, "mean_Å": 2.41}, "C–Si": {"for_each_molecule": 2.5, "mean_Å": 1.98}}, "share_of_the_face_hidden_from_above": 0.89, "widest_opening_from_above_Å": 1.8, "widest_opening_with_one_missing_Å": 4.8, "energy_of_adding_the_first_eV": {"r²SCAN+rVV10": -2.65, "rev-vdW-DF2": -2.52, "optB88-vdW": -2.46, "spread": "0.19 eV (7%)"}, "loss_by_H₂O": {"equation": "C₆H₉* + H₂O → hexyne + OH* (one of its paths)", "reaction_energy_with_the_by_product_in_the_gas_eV": {"r²SCAN+rVV10": 0.67, "rev-vdW-DF2": 0.64, "optB88-vdW": 0.62, "spread": "0.05 eV (7%)"}, "vibrations": "calculated"}}, "HfO₂": {"no_layer": "No layer was built, since by r²SCAN+rVV10 the whole molecule leaves within a second even at 100 °C, and no reaction that was found would leave a lasting product within an hour at 1 kPa and up to 400 °C."}}, "precursor_on_a_full_layer": {"TiSi₂(001)": {"cell": "1.57 nm², with 160 atoms in the slab and its layer, 2×2 k-points and a cutoff of 510 eV", "not_searched": ["No attack on the inhibitor was searched, since none of the usual sorts suits it and this precursor."], "whole_molecule": {"held_by": "no bond or hydrogen bond, going by distances", "shortest_distances_Å": {"its H to an inhibitor's H": 1.98}, "height_of_its_Hf_above_the_undisturbed_layer's_highest_heavy_atom_Å": 3.0, "bader_charge_of_the_bound_molecule_e": 0.01, "binding_energy_eV": {"r²SCAN+rVV10": -0.68, "rev-vdW-DF2": -0.54, "optB88-vdW": -0.83, "spread": "0.29 eV (43%)"}, "vibrations": "estimated", "desorption": {"log10_rate_constant_per_second": {"r²SCAN+rVV10": [12.3, "at once", "at once"], "rev-vdW-DF2": ["at once", "at once", "at once"], "optB88-vdW": [10.5, 12.2, "at once"]}}}, "fastest_reaction_by_r²SCAN+rVV10_at_250_C": {"equation": "Hf(NMe₂)₄ → C₈H₂₃HfN₄* + H*, by C–H scission", "doubts": ["Some of these results are doubtful; see the notes after them."], "sort": "scission of one of its C–H bonds", "lengths_at_its_top_Å": {"C–H, parting": 2.13}, "reaction_energy_eV": {"r²SCAN+rVV10": 0.64, "rev-vdW-DF2": 0.78, "optB88-vdW": 0.49, "spread": "0.29 eV (45%)"}, "vibrations": "estimated", "log10_prefactor_per_second_at_250_C": 12.5, "notes_on_the_results": {"doubts": ["By r²SCAN+rVV10 at 250 °C its H could return within a second, so its rate holds only if that H is carried off.", "Its product has a HfC₈H₂₃N₄ with no bond to the face or the layer. Whether that would stay wasn't calculated."]}}, "other_reactions": [{"equation": "Hf(NMe₂)₄ → Hf(NMe₂)₃* + NMe₂*", "r²SCAN+rVV10": {"reaction_energy_eV": 1.56}, "notes_on_the_results": {"doubts": ["At 250 °C its product mostly falls back."]}}]}}, "precursor_on_a_layer_with_one_molecule_missing": {"TiSi₂(001)": {"cell": "1.57 nm², with 144 atoms in the slab and its layer, 2×2 k-points and a cutoff of 510 eV", "not_searched": ["No attack on the inhibitor was searched, since none of the usual sorts suits it and this precursor.", "The products of scission of its Hf–NMe₂ bond didn't keep their bonds as DFT relaxed them."], "whole_molecule": {"held_by": "bonding of its N to the face's Ti and bonding of its Hf to the face's Si", "shortest_distances_Å": {"its Hf to the face's Si": 3.0, "its N to the face's Ti": 2.16}, "height_of_its_Hf_above_the_undisturbed_layer's_highest_heavy_atom_Å": -0.8, "bader_charge_of_the_bound_molecule_e": -0.12, "binding_energy_eV": {"r²SCAN+rVV10": -1.93, "rev-vdW-DF2": -1.64, "optB88-vdW": -1.89, "spread": "0.29 eV (15%)"}, "vibrations": "estimated", "desorption": {"log10_prefactor_per_second_at_250_C": 26.0, "log10_rate_constant_per_second": {"r²SCAN+rVV10": [3.7, 8.0, 10.9], "rev-vdW-DF2": [7.2, 10.8, "at once"], "optB88-vdW": [4.3, 8.5, 11.3], "spread": [3.5, 2.8, null]}}}}}, "comparison": {"about": "These are calculated steps on ideal slabs, and no forecast of whether or where a film grows, even where the methods agree. A rule that we built on such steps called 22 of 50 published cases of selective deposition rightly (44%), where always saying “no selectivity” gets 25. What follows comes from the same states as the rates above. The precursor's uptake is how often an empty site gains it for at least a second. Where the bound molecule stays that long, every collision is assumed to count, less any that a calculated saddle before that state turns back. Otherwise it's the collisions times the chance of its likeliest reaction that leaves its central atom there. It has a range where a product can fall back or carry that atom off, or where the whole molecule, if it ignored its neighbours, would fill most sites but leaves within a second, as the further step that uses that state up takes a second or no time. Where r²SCAN+rVV10 has a by-product leave within that second, its calculated exit is the further step, and gives no range. By our own criterion the inhibitor stays where a lone molecule takes the layer's form within 100 s at 100 Pa, and then can't return to the gas within a second. A form that loses an H to a metal, or an acidic one to a bare metallic nitride's N or a metal's adsorbed O (whose hop to the metal is assumed), stays instead unless it's over 0.2 eV uphill in free energy, with that H adsorbed or gone as H₂ at 0.1 Pa, and always where we lack the H's energy. The layer is then taken to be complete, unless heat removes one of its molecules, or takes one over the top of a scission on a metal (other than a β hydrogen's), within a second, which may only thin it, and the precursor then has no rate. Nor has it where a form that wouldn't last crosses such a top, or loses one of two fragments other than H, sooner than it returns to the gas. Otherwise, where no form stays the surface is taken to be clean, though a few molecules may still break there, and where only another form does, whose layer wasn't calculated, the precursor has no rate. A layer is full by our own cut-off on what a further molecule gains, and a missing molecule's site is as it was before the inhibitor came. Further bonds, cross-links and reactions of a molecule's leftover ligands are left out, and only a few sorts of loss were searched. A form that has given off a by-product is assumed not to return, though on a hydroxylated oxide it might, by taking a neighbouring OH's proton.", "the_inhibitor's_fate": {"TiSi₂(001)": {"note": "These leave out its decomposition, which has no calculated rate.", "r²SCAN+rVV10": ["stays unless it decomposes", "stays unless it decomposes", "stays unless it decomposes"], "rev-vdW-DF2": ["stays unless it decomposes", "stays unless it decomposes", "stays unless it decomposes"], "optB88-vdW": ["stays unless it decomposes", "stays unless it decomposes", "stays unless it decomposes"]}, "HfO₂": {"r²SCAN+rVV10": ["reacts too slowly to stay", "reacts too slowly to stay", "reacts too slowly to stay"], "rev-vdW-DF2": ["reacts too slowly to stay", "reacts too slowly to stay", "reacts too slowly to stay"], "optB88-vdW": ["reacts too slowly to stay", "reacts too slowly to stay", "reacts too slowly to stay"], "HSE06-D3(BJ)": ["reacts too slowly to stay", "reacts too slowly to stay", "reacts too slowly to stay"], "ωB97M-V": ["reacts too slowly to stay", "reacts too slowly to stay", "reacts too slowly to stay"]}}, "log10_of_the_precursor's_uptake_on_TiSi₂(001)_over_that_on_HfO₂": {"without the inhibitor": {"r²SCAN+rVV10": [0.0, 0.0, 0.0], "rev-vdW-DF2": [0.0, 0.0, 0.2], "optB88-vdW": [0.0, 0.0, 0.0], "spread": [0.0, 0.0, 0.2]}}, "at_250_C": {"the inhibitor": "By r²SCAN+rVV10, on TiSi₂(001) the inhibitor stays unless it decomposes, and on HfO₂ it reacts too slowly to stay. On TiSi₂(001) H₂O removes a better-held molecule of the layer in about 10^1 s (C₆H₉* + H₂O → hexyne + OH* (one of its paths), +0.7 eV). What that leaves can differ from the calculated gap. On TiSi₂(001) no rate is given for the layer's loss by heat.", "without the inhibitor": "By r²SCAN+rVV10, on TiSi₂(001) the precursor binds by 3.5 eV and stays, and is assumed to be taken up at every collision, which is an upper limit, as any barrier on its way in is left out. On HfO₂ the precursor is taken up by reacting (O–H* + Hf(NMe₂)₄ → O–Hf(NMe₂)₃* + HNMe₂), at about 10^4 s⁻¹. Its calculated uptake is within tenfold on the two by all 3 methods. It's over 1 s⁻¹ on both by all 3 methods."}}, "run_times": {"about": "Measured hours of all the calculations that this pair draws on, most of which other records share. A card is a GPU.", "programs": ["dft", "dft", "PET-MAD-S 1.6.0", "simple-dftd3 1.7"], "r²SCAN+rVV10": {"core_hours": 1803.02}, "rev-vdW-DF2": {"core_hours": 129.94}, "optB88-vdW": {"core_hours": 152.21}, "HSE06-D3(BJ)": {"core_hours": 7.58, "card_hours": 0.09}, "ωB97M-V": {"core_hours": 21.6, "card_hours": 0.2}, "searches, and other runs": {"core_hours": 451.41, "card_hours": 0.24}}}